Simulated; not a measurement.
{"formula": "AlPSe3", "space_group": "C2/m", "property": "electric field gradients and quadrupole couplings", "method": {"name": "r²SCAN+rVV10", "program": "dft", "known_error": "In our tests on 74 crystals, 83 quadrupole couplings of various elements lay typically 10% from the measured ones, and within 25% four times in five, though small ones can be far off."}, "notes": ["The gradients are for atoms at rest. Vzz is the tensor's principal value of largest size. A coupling is the size of eQVzz/h, for the isotope's tabulated quadrupole moment Q (Stone, IAEA, INDC(NDS)-0833, 2021). A site's number counts its element's sites in the structure's order."], "caution": "The crystal's structure or ground state is in some doubt; see the notes after the results.", "structure": {"cell": {"a": 17.041, "b": 3.461, "c": 10.063, "beta": 119.92}, "sites": [["Al", "4i", 0.1631, 0, 0.411], ["P", "4i", 0.4497, 0, 0.2476], ["Se", "4i", 0.1364, 0, 0.9165], ["Se", "4i", 0.299, 0, 0.3894], ["Se", "4i", 0.4281, 0, 0.7921]], "relaxed_in": "r²SCAN+rVV10", "starting_structure": "a calculated one from the Alexandria database"}, "values": {"sites": {"Al": {"Vzz_1e21_V_per_m2": 1.49, "asymmetry": 0.16, "Vzz_axis": "towards a neighbouring Se", "isotope": "27Al", "quadrupole_coupling_size_MHz": 5.3, "highest_NQR_line_MHz": 1.58}, "P": {"Vzz_1e21_V_per_m2": -8.57, "asymmetry": 0.03}, "Se1": {"Vzz_1e21_V_per_m2": -54.6, "asymmetry": 0.29}, "Se2": {"Vzz_1e21_V_per_m2": 6.2, "asymmetry": 0.74}, "Se3": {"Vzz_1e21_V_per_m2": 29.8, "asymmetry": 0.37}}}, "ground_state": {"method": "r²SCAN+rVV10", "program": "dft", "energy_above_hull_meV_per_atom": 107, "magnetic_order": "none"}, "notes_on_the_results": {"notes": ["By Löwdin's projections, Al's p orbital along the axis of Vzz holds 0.51 electrons, and the two across it 0.61 each on average. These counts move charge from anions to cations, so they compare only between sites with like neighbours, and to about 0.03 electron. In our tests an imbalance of under 0.2 electron followed the gradient poorly.", "The remaining notes are on the crystal's structure and ground state.", "At its size, the gap in r²SCAN+rVV10 is typically 20 to 40% too narrow, by our tests, and can be under half the real one."]}, "run_times": {"this_property": ["r²SCAN+rVV10 single point with electric field gradients (10 atoms, 144 k-points): 14 s on 4 vCPUs (AMD EPYC).", "r²SCAN+rVV10 single point (10 atoms, 144 k-points): 25 s on 4 vCPUs (AMD EPYC).", "Together these used 2.6 vCPU-minutes."]}}